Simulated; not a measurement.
{"formula": "Sc2NiP", "space_group": "Amm2", "property": "Bader charges", "method": {"name": "r²SCAN, with Bader's analysis of the density", "program": "our DFT code", "known_error": "In our tests on over 100 crystals, our DFT code's and VASP's mean charges of an element differed by 0.01 e in the median, and by about 0.3 e at most, in perchlorates, where our DFT code's match a calculation with all the electrons."}, "notes": ["A Bader charge is not an oxidation state: in a salt it's usually smaller, and in an alloy it also counts how the atoms share the space.", "Our own script averages the atoms' charges, and gives any maximum of the density on a bond between two like atoms of a non-metal or metalloid to those atoms.", "Electrons between the atoms, as in an electride, count as an atom's unless the density has a maximum there."], "values": {"mean_charges_e": {"Sc": 1.56, "Ni": -1.39, "P": -1.73}, "mean_basin_volumes_Å3": {"Sc": 11.2, "Ni": 21.0, "P": 23.2}}, "structure": {"cell": {"a": 3.755, "b": 3.654, "c": 9.736}, "sites": [["Sc", "2a", 0, 0, 0], ["Sc", "2b", 0.5, 0, 0.2834], ["Ni", "2a", 0, 0, 0.7174], ["P", "2b", 0.5, 0, 0.5699]], "relaxed_in": "r²SCAN", "starting_structure": "a calculated one from the Alexandria database"}, "ground_state": {"method": "r²SCAN", "program": "our DFT code", "energy_above_hull_meV_per_atom": 0, "magnetic_order": "none"}, "run_times": {"this_property": ["Our DFT code, r²SCAN single point with Bader charges (4 atoms, 3,240 k-points): 45 s on 4 vCPUs (AMD EPYC)."]}}